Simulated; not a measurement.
{"formula": "YNi6Ga4", "space_group": "P-6m2", "property": "optical response and colour of a metal", "method": {"name": "r²SCAN", "program": "dft", "known_error": "In our tests on 21 metals, its reflectance near 633 nm missed the measured one by 4 percentage points in the median, but by 19 to 28 in copper, TiN and AuAl₂, and in an earlier test by 38 in VN."}, "notes": ["The spectrum is that of independent particles, without local fields or spin–orbit coupling. The free electrons' damping isn't calculated, but taken as 0.1 eV. The transitions between bands are smeared by 0.1 eV, and their lifetimes, which would smooth peaks and dips, are left out.", "A reflectance is a flat surface's at normal incidence, and the colour is that of its mirror reflection in daylight. They and ε are means over polarisations. The film is free-standing and has that mean ε, and the sunlight is AM1.5G. The sphere is far smaller than the wavelength, and a value for a range is a mean over photon energy.", "The lowest plasmon is taken as the first energy at which ε₁ rises through zero with an ε₂ under 2, or under 5 if that zero is sharp. The strongest peak of energy loss can lie far higher. Over 8 eV ε₁ often grazes zero, so the plasmon can be many eV wide, and another zero could have counted. Its energy hasn't been tested against measurement."], "structure": {"cell": {"a": 6.753, "c": 3.764}, "sites": [["Y", "1a", 0, 0, 0], ["Ni", "3j", 0.5347, 0.4653, 0], ["Ni", "3k", 0.207, 0.793, 0.5], ["Ga", "1c", "1/3", "2/3", 0], ["Ga", "3k", 0.8012, 0.1988, 0.5]], "relaxed_in": "r²SCAN", "starting_structure": "a calculated one from the Alexandria database"}, "values": {"unscreened_plasma_energy_of_free_electrons_eV": 3.57, "least_unscreened_plasma_energy_over_polarisations_eV": 3.47, "polarisation_of_plasmon_and_onset": "none, as they are those of the mean ε", "lowest_plasmon_eV": 16.06, "interband_onset_eV": null, "reflectance_percent": {"450 nm": 42, "550 nm": 55, "633 nm": 61, "650 nm": 62}, "permittivity_at_633_nm": {"ε1": -7.2, "ε2": 18}, "interband_ε2": {"0.5 eV": 64, "0.75 eV": 48, "1 eV": 42, "1.25 eV": 34, "1.5 eV": 25, "2 eV": 17, "3 eV": 9.7, "5 eV": 7.6}, "plasmonic_quality_−ε1/ε2_at_633_nm": 0.39, "colour_CIELAB": {"L*": 79, "a*": 1, "b*": 13, "C*": 13}, "sunlight_absorbed_by_an_opaque_piece_percent": 40, "daylight_through_a_10_nm_film_percent": 31, "width_of_hyperbolic_range_eV": 0.0, "absorption_of_a_small_sphere_in_water_um2_per_um3": {"400 to 700 nm": 21, "700 to 1350 nm": 4.9}, "mean_interband_ε2_from_800_to_2500_nm": 41}, "ground_state": {"method": "r²SCAN", "program": "dft", "energy_above_hull_meV_per_atom": 42, "magnetic_order": "none"}, "notes_on_the_results": {"notes": ["The free electrons' plasma energy is 3.57 eV (3.5 across c and 3.7 along c). The mean ε₁ first rises through zero at 2.79 eV, but with an ε₂ of 9.2 that is too damped to count as a plasmon. The lowest zero that is sharp, or has little loss, is the plasmon at 16.06 eV.", "Up to 8 eV, the mean ε₂ of the transitions between bands has a local peak of 12 at 3.6 eV. It is already over 1 at 0.3 eV, the lowest energy that is looked at, so no onset is given. A clear window, in which it stays under 1 just above the plasmon, is looked for only where the plasmon lies under 5 eV.", "At 633 nm, depending on the polarisation, it reflects 60% across c and 63% along c, a contrast of 3 points.", "The absorption of a small sphere of it in water has no strong, clear peak between 0.5 and 5 eV, but rises to 66 μm² per μm³ by 5 eV. The sphere's plasmon needs ε₁ near −3.5 and a small ε₂.", "From 3.65 eV to 4.06 eV, ε₁ is negative for one polarisation and positive for another, and that is the widest of several such stretches. But to count as hyperbolic it has to be larger in size than ε₂ in both, and no such range is 0.05 eV wide. Within that stretch it comes nearest at 3.88 eV, where ε is 0.86 + 9.8i across c and −0.87 + 10i along c."]}, "run_times": {"this_property": ["r²SCAN single point with independent-particle optics (11 atoms, 588 k-points, 170 bands, k·p interpolation between the k-points): 2.2 min on 4 vCPUs (AMD EPYC)."]}}